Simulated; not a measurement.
{"formula": "Sc2PtCu", "space_group": "Fm-3m", "property": "plasma frequency and Fermi velocity", "method": {"name": "r²SCAN", "program": "The DFT code and BoltzTraP2 26.3.1", "known_error": "In our tests on 28 metals, its plasma frequencies missed the measured ones by 13% in the median and were mostly too high, most of all in the magnets Fe and FeSn, at 1.7 and 2.6 times the measured."}, "notes": ["BoltzTraP2 interpolated the bands from 1661 irreducible k-points. The sums over the Fermi surface are at 300 K, without spin–orbit coupling. The plasma frequency is Drude's, unscreened. All electrons are taken to have one mean free path λ, which isn't calculated. Correlations that make electrons heavier are left out."], "structure": {"cell": {"a": 6.517}, "sites": [["Sc", "8c", 0.25, 0.25, 0.25], ["Pt", "4a", 0, 0, 0], ["Cu", "4b", 0.5, 0.5, 0.5]], "relaxed_in": "r²SCAN", "starting_structure": "a calculated one from the Alexandria database"}, "values": {"plasma_frequency_eV": 5.44, "rms_fermi_velocity_1e5_m_per_s": 5.76, "resistivity_times_mean_free_path_1e-16_ohm_m2": 9.81}, "ground_state": {"method": "r²SCAN", "program": "dft", "energy_above_hull_meV_per_atom": 0, "magnetic_order": "none"}, "notes_on_the_results": {"notes": ["On their own k-mesh, these sums have 0.59 states per eV and atom at the Fermi level."]}, "run_times": {"this_property": ["r²SCAN single point with band energies, 8 runs (4 atoms, 9×9×9 k-mesh): from 7 s (bands at 45 k-points) to 13 s (bands at 320 k-points) on 4 vCPUs (AMD EPYC), summing to 87 s.", "r²SCAN single point with band energies (4 atoms, 9×9×9 k-mesh, bands at 1,661 k-points): 12 s on 16 vCPUs (AMD EPYC).", "BoltzTraP2, band interpolation and Boltzmann transport, 5 runs (4 atoms, 4 bands): from 11 s (256 irreducible k-points) to 41 s (1,661 irreducible k-points) on 4 vCPUs (Intel Xeon), summing to 90 s.", "Together these used 15 vCPU-minutes."]}}